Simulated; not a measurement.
{"formula": "CuPd3O6", "space_group": "P1", "property": "magnetic ordering temperature, exchange couplings and magnons", "method": {"name": "r²SCAN+U (U = 3 eV on Cu) fit to collinear orders' energies, with a classical Monte Carlo", "program": "The DFT code and UppASD 6.0.2", "known_error": "Our tests had too few crystals with such spins to give its error."}, "notes": ["These values belong to the calculated collinear order, which may well not be the real one, and another order would have others.", "The couplings are from the energies of collinear orders, with the relaxed crystal held. 38 runs were made, in cells of up to 40 atoms. The k-meshes have 40 to 96 points.", "Without a U, this fit gave KCuF₃ five times its measured temperature, so with spins on Cu its temperatures may be far too high.", "The model leaves out anisotropy, which can hold a collinear order against a small gain.", "The Curie–Weiss temperature is much rougher than an ordering temperature, and can have the wrong sign where couplings compete.", "A coupling's neighbours are the number of such pairs that an atom of its first site has, on average.", "With the same couplings, quantum spins S would have mean-field and Curie–Weiss temperatures (S + 1)/S times as large as these classical ones.", "With a U the couplings and magnons may still be too strong. Classical spins order too low, which can hide that in the temperature.", "The remaining notes are on the crystal's structure and ground state.", "In our tests on ten oxides and oxychlorides of divalent Cu, the gap in r²SCAN with a U missed measured ones by 0.4 eV on average, and was from 1.0 too narrow to 0.4 too wide.", "r²SCAN+U can choose the wrong magnetic order, or give one to a crystal that really has none.", "Where Cu is beyond divalent, the gap and the moments can be false: r²SCAN with a U gave both to LaCuO₃, whose films are paramagnetic metals (Wang et al., arXiv:2504.07369, 2025).", "With a U, an order of the d orbitals can distort a crystal far more than it really does."], "caution": "Some of these results are doubtful; see the notes after them.", "values": {"curie_temperature_K": null, "mean_field_temperature_K": null, "curie_weiss_temperature_K": 8.4, "model_keeps_the_order": false, "magnon_bandwidth_meV": null, "mean_spins_with_what_they_induce_μB": {"Cu": 1.0}, "chief_couplings": [{"pair": "Cu–Cu", "distance_Å": 4.95, "neighbours": 2, "J_meV": 0.33}, {"pair": "Cu–Cu", "distance_Å": 5.3, "neighbours": 2, "J_meV": 0.38}, {"pair": "Cu–Cu", "distance_Å": 5.43, "neighbours": 2, "J_meV": -0.22}, {"pair": "Cu–Cu", "distance_Å": 5.88, "neighbours": 2, "J_meV": 0.88}, {"pair": "Cu–Cu", "distance_Å": 7.46, "neighbours": 2, "J_meV": -0.14}, {"pair": "Cu–Cu", "distance_Å": 8.47, "neighbours": 2, "J_meV": -0.14}]}, "structure": {"cell": {"a": 4.954, "b": 5.109, "c": 5.295, "alpha": 68.78, "beta": 86.72, "gamma": 65.34}, "sites": [["Cu", "1a", 0, 0, 0], ["Pd", "1a", 0.3205, 0.4214, 0.9211], ["Pd", "1a", 0.4958, 0.0312, 0.4781], ["Pd", "1a", 0.8264, 0.4002, 0.4376], ["O", "1a", 0.1235, 0.1864, 0.2114], ["O", "1a", 0.1947, 0.2331, 0.7026], ["O", "1a", 0.4468, 0.4671, 0.2498], ["O", "1a", 0.5869, 0.5854, 0.6952], ["O", "1a", 0.7502, 0.843, 0.2275], ["O", "1a", 0.8588, 0.9785, 0.6698]], "relaxed_in": "r²SCAN+U (U = 3 eV on Cu)", "starting_structure": "a calculated one from the Alexandria database"}, "ground_state": {"method": "r²SCAN+U", "program": "dft", "energy_above_hull_meV_per_atom": 102, "magnetic_order": "ferromagnetic"}, "notes_on_the_results": {"notes": ["They are fitted to E = −Σ J e·e over pairs of unit vectors, so a positive J favours parallel spins. There are 15 couplings, out to 9.3 Å, which take in those of longer bonds. Of the couplings, 9 are too small to tell from none, and taken as none. The fit misses the energies by 0.04 meV per spin, where those energies span 2.8 meV per spin. So large a misfit could hide weak couplings that matter, so the results are rough. One of the orders lies 0.39 meV per spin below the calculated order.", "All of one atom's couplings add up to: Cu +2.16 meV.", "Cooled in UppASD, the model ends in another collinear order, 0.36 meV per spin below this order. That gain is 24.8% of the cooled state's energy. In that state the Cu–Cu pairs at 4.95 Å that are parallel in this order have a mean cosine of −1.00, and the Cu–Cu pairs at 5.43 Å that are parallel in this order have a mean cosine of −1.00.", "In a classical Monte Carlo (UppASD) the cooled state orders at 6.9 K, against 11 K in mean field. Since that state isn't the collinear order that was calculated, neither of its temperatures is given as a value.", "The remaining notes are on the crystal's structure and ground state.", "The crystal's relaxation moved far from the starting structure.", "The crystal's relaxation began in space group R3 with 10 atoms in the primitive cell, and didn't keep that symmetry.", "The crystal lies 102 meV per atom above another structure of this formula, one from OQMD in space group Cmmm."]}, "run_times": {"this_property": ["r²SCAN+U single point, 38 runs (spin-polarised): from 29 s (20 atoms, 90 k-points) to 2.6 min (40 atoms, 48 k-points) on 16 vCPUs (Intel Xeon), summing to 51 min.", "UppASD, classical Heisenberg Monte Carlo temperature scan with the model's ground state (1 spin and 6 couplings per cell, supercells of some thousands of spins): 32 s on 16 vCPUs (AMD EPYC).", "Together these used 14 vCPU-hours."]}}